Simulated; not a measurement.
{"material": "amorphous Si₂Ta₂O₉ on Ge", "family": "amorphous insulators on silicon, germanium and other cubic channels", "design": {"channel": "Ge", "host": "Si", "guest": "Ta", "share": 0.5, "nitrogen": 0}, "what": "one periodic stack of amorphous Si₂Ta₂O₉ and Ge(001), with two interfaces", "formula": "Ta20Ge88O106Si20", "method": "A stack is periodic, with two abrupt interfaces on Ge(001), and has no native oxide, interlayer, hydrogen or fixed charge. The insulator has just enough extra anions to take the electrons of the faces' cut bonds. The insulator was melted and quenched between the faces by the learned potential PET-MAD, with every mass set to 25 u, under restraints that keep the channel whole, its back bonds free of anions, the anions apart and the film unpolarised. Then r²SCAN relaxed it for up to about eight steps at one k-point, with the channel's inner planes held, and lined up the two sides by the potentials at their atoms. The insulator's edges are medians over 6 cells of the glass alone, which PET-MAD quenched and r²SCAN relaxed. They are from PBE0 with 1/ε∞ of exact exchange, in one snapshot of PET-MAD's zero-point and 300 K vibrations. The channel's edges are HSE06's at r²SCAN's lattice, with the valence edge raised as spin–orbit coupling raises r²SCAN's. The code is our DFT code, but for the channel's lattice and spin–orbit shift and the glass's ε∞, which are VASP's.", "check_against_measurements": {"summary": "This method failed its check, against internal photoemission from one group on 12 channels and photoemission from seven groups on silicon. Between channels, a change in the insulator's conduction edge over the channel's valence edge was 0.68 eV off (root mean square), where 0.5 was allowed and predicting no change gives 0.70. A change of insulator was 0.69 eV off for electrons, against 0.64, and 0.87 for holes, against 0.92. Without silica, both were about twice as far off as predicting no change. Against internal photoemission, the conduction edges of insulators other than silica lay 0.5 eV too low on silicon, on average, and 0.5 eV too high on germanium. Barriers for holes were 0.7 eV too high on average, and Al₂O₃'s and HfO₂'s on silicon 0.9 to 2.3 eV too high. Nine of the alloy channels weren't compared, SiGe among them. The channel's gap, which the barrier for electrons subtracts, is unchecked, as are the density, the permittivity and the bonds.", "properties": {}}, "caveats": ["The potential feels no long-range field, and it sets where the ions near the interface end up, and so the interface's dipole. Melting eight pairs again in r²SCAN moved their mean barriers by up to 0.7 eV, and the standard errors leave that out.", "A stack has a gap if r²SCAN gives it over 0.3 eV at its one k-point. The others are averaged in, and the mean is unsound if they are the majority.", "By our own rule, a cell is partly crystallised if its cations' strongest Bragg peak is over half a perfect crystal's. Glassy ones have 0.15 to 0.4 of it, and some lie between.", "The hybrid's gaps of these glasses can miss those of real films by about 2 eV either way. Silica's is 9.9 eV against a measured 8.9 (Afanas'ev and Stesmans, 2000)."], "this_stack": {"electron_barrier_ev": 1.942, "hole_barrier_ev": 4.197, "r2scan_gap_at_one_k_point_ev": 0.743}, "mean_of_all_stacks": {"electron_barrier_ev": 1.93, "hole_barrier_ev": 4.209, "percent_with_a_gap": 100.0}, "partly_crystallised": false, "strongest_bragg_peak_of_the_cations": 0.232, "mean_atom_of_the_channel_faces": {"bonds_to_insulator_anions": 2.062, "bonds_to_insulator_cations": 0.0, "bonds_along_the_face": 0.0, "share_with_under_four_bonds": 0.0}, "largest_force_left_ev_angstrom": 0.101, "quench_ps": 13.8, "structure_from_learned_potential": {"lattice_angstrom": [[11.361, 0.0, 0.0], [0.0, 11.361, 0.0], [0.0, 0.0, 33.62]], "sites_fractional": [["Ge", 0.0711, 0.0466, 0.4368], ["Ge", 0.25, 0.2636, 0.4122], ["Ge", 0.9769, 0.4814, 0.4187], ["Ge", 0.2724, 0.7631, 0.4255], ["Ge", 0.4719, 0.9736, 0.4155], ["Ge", 0.7788, 0.2695, 0.4182], ["Ge", 0.4614, 0.462, 0.4251], ["Ge", 0.7522, 0.7514, 0.4236], ["Ge", 0.1195, 0.3844, 0.3745], ["Ge", 0.3684, 0.1208, 0.376], ["Ge", 0.1233, 0.8819, 0.3862], ["Ge", 0.3741, 0.6201, 0.3821], ["Ge", 0.6207, 0.3727, 0.3819], ["Ge", 0.8957, 0.1161, 0.3829], ["Ge", 0.6258, 0.8714, 0.3792], ["Ge", 0.8712, 0.6269, 0.3797], ["Ge", 0.9977, 0.2484, 0.3368], ["Ge", 0.2427, 0.9947, 0.3373], ["Ge", 0.001, 0.7539, 0.3405], ["Ge", 0.2514, 0.5061, 0.3369], ["Ge", 0.5008, 0.2481, 0.3381], ["Ge", 0.7545, 0.004, 0.3398], ["Ge", 0.4997, 0.745, 0.3388], ["Ge", 0.7444, 0.5007, 0.3387], ["Ge", 0.125, 0.125, 0.2957], ["Ge", 0.375, 0.375, 0.2957], ["Ge", 0.125, 0.625, 0.2957], ["Ge", 0.375, 0.875, 0.2957], ["Ge", 0.625, 0.125, 0.2957], ["Ge", 0.875, 0.375, 0.2957], ["Ge", 0.625, 0.625, 0.2957], ["Ge", 0.875, 0.875, 0.2957], ["Ge", 0.0, 0.0, 0.2534], ["Ge", 0.25, 0.25, 0.2534], ["Ge", 0.0, 0.5, 0.2534], ["Ge", 0.25, 0.75, 0.2534], ["Ge", 0.5, 0.0, 0.2534], ["Ge", 0.75, 0.25, 0.2534], ["Ge", 0.5, 0.5, 0.2534], ["Ge", 0.75, 0.75, 0.2534], ["Ge", 0.125, 0.375, 0.2112], ["Ge", 0.375, 0.125, 0.2112], ["Ge", 0.125, 0.875, 0.2112], ["Ge", 0.375, 0.625, 0.2112], ["Ge", 0.625, 0.375, 0.2112], ["Ge", 0.875, 0.125, 0.2112], ["Ge", 0.625, 0.875, 0.2112], ["Ge", 0.875, 0.625, 0.2112], ["Ge", 0.0, 0.25, 0.169], ["Ge", 0.25, 0.0, 0.169], ["Ge", 0.0, 0.75, 0.169], ["Ge", 0.25, 0.5, 0.169], ["Ge", 0.5, 0.25, 0.169], ["Ge", 0.75, 0.0, 0.169], ["Ge", 0.5, 0.75, 0.169], ["Ge", 0.75, 0.5, 0.169], ["Ge", 0.125, 0.125, 0.1267], ["Ge", 0.375, 0.375, 0.1267], ["Ge", 0.125, 0.625, 0.1267], ["Ge", 0.375, 0.875, 0.1267], ["Ge", 0.625, 0.125, 0.1267], ["Ge", 0.875, 0.375, 0.1267], ["Ge", 0.625, 0.625, 0.1267], ["Ge", 0.875, 0.875, 0.1267], ["Ge", 0.0019, 0.0018, 0.0815], ["Ge", 0.2468, 0.25, 0.0827], ["Ge", 0.0035, 0.5004, 0.0846], ["Ge", 0.2538, 0.7517, 0.0829], ["Ge", 0.5044, 0.9968, 0.0829], ["Ge", 0.7489, 0.2471, 0.0856], ["Ge", 0.4978, 0.5038, 0.0863], ["Ge", 0.7558, 0.7494, 0.0862], ["Ge", 0.1168, 0.3772, 0.0394], ["Ge", 0.3817, 0.1291, 0.0418], ["Ge", 0.1319, 0.8728, 0.039], ["Ge", 0.3912, 0.6358, 0.0416], ["Ge", 0.6255, 0.379, 0.048], ["Ge", 0.8712, 0.1335, 0.04], ["Ge", 0.6441, 0.8746, 0.0419], ["Ge", 0.8881, 0.6352, 0.0446], ["Ge", 0.9429, 0.3017, 0.999], ["Ge", 0.2506, 0.0118, 0.9993], ["Ge", 0.9946, 0.7626, 0.9955], ["Ge", 0.2741, 0.4913, 0.0062], ["Ge", 0.49, 0.2795, 0.0036], ["Ge", 0.7836, 0.9789, 0.9963], ["Ge", 0.5583, 0.7185, 0.9998], ["Ge", 0.7506, 0.5104, 0.0115], ["Ta", 0.8566, 0.2807, 0.8533], ["O", 0.7847, 0.1141, 0.8762], ["O", 0.9017, 0.8825, 0.9855], ["O", 0.1671, 0.1599, 0.5243], ["O", 0.8916, 0.7161, 0.6551], ["Ta", 0.1314, 0.6007, 0.5045], ["O", 0.4869, 0.7982, 0.7274], ["O", 0.2284, 0.3533, 0.8423], ["Si", 0.1664, 0.9414, 0.6886], ["O", 0.6592, 0.7123, 0.8788], ["Si", 0.2886, 0.4575, 0.6617], ["O", 0.4354, 0.1168, 0.8429], ["Ta", 0.4985, 0.9596, 0.9493], ["O", 0.2975, 0.7627, 0.8204], ["O", 0.2427, 0.5496, 0.6268], ["O", 0.1668, 0.3089, 0.9284], ["O", 0.5953, 0.0939, 0.7952], ["O", 0.1942, 0.1127, 0.8817], ["O", 0.8721, 0.3807, 0.4381], ["O", 0.5047, 0.5196, 0.4724], ["Si", 0.0081, 0.8443, 0.5462], ["O", 0.5569, 0.1658, 0.5189], ["Si", 0.9301, 0.4396, 0.7719], ["Ta", 0.7087, 0.5518, 0.8871], ["O", 0.4074, 0.932, 0.7808], ["O", 0.5219, 0.9186, 0.6655], ["O", 0.3888, 0.3669, 0.9093], ["O", 0.388, 0.8619, 0.4397], ["O", 0.2826, 0.716, 0.7429], ["O", 0.9758, 0.8255, 0.5924], ["O", 0.0821, 0.5169, 0.8955], ["O", 0.926, 0.8994, 0.7933], ["O", 0.7973, 0.392, 0.8852], ["O", 0.3106, 0.4178, 0.5677], ["O", 0.4332, 0.4725, 0.6578], ["Ta", 0.1873, 0.3062, 0.5545], ["O", 0.1099, 0.7599, 0.8678], ["O", 0.6096, 0.4084, 0.768], ["Ta", 0.6357, 0.2426, 0.7657], ["O", 0.3364, 0.0016, 0.5291], ["O", 0.1438, 0.9736, 0.7346], ["O", 0.12, 0.9318, 0.5446], ["O", 0.8238, 0.8786, 0.8811], ["O", 0.1428, 0.9317, 0.8129], ["O", 0.6661, 0.5167, 0.8333], ["O", 0.0627, 0.8508, 0.6765], ["Si", 0.8366, 0.0038, 0.9049], ["O", 0.9184, 0.6606, 0.8431], ["O", 0.4326, 0.7078, 0.6588], ["O", 0.3446, 0.2099, 0.5707], ["O", 0.7014, 0.2282, 0.4623], ["Ta", 0.4034, 0.7574, 0.7764], ["O", 0.7278, 0.1995, 0.7215], ["O", 0.9251, 0.0968, 0.7401], ["O", 0.779, 0.7096, 0.5826], ["O", 0.751, 0.0037, 0.9446], ["O", 0.3351, 0.9588, 0.958], ["Ta", 0.1588, 0.2001, 0.8378], ["O", 0.235, 0.6837, 0.47], ["O", 0.124, 0.4356, 0.5232], ["O", 0.8414, 0.8532, 0.45], ["O", 0.1377, 0.2314, 0.7198], ["Si", 0.157, 0.7934, 0.8237], ["O", 0.5515, 0.2671, 0.9556], ["O", 0.0664, 0.4611, 0.7624], ["O", 0.9527, 0.235, 0.9524], ["O", 0.8803, 0.3392, 0.7425], ["O", 0.0296, 0.7175, 0.5242], ["Ta", 0.6122, 0.9309, 0.6208], ["Si", 0.8588, 0.7839, 0.615], ["Si", 0.559, 0.4998, 0.8022], ["O", 0.2363, 0.6304, 0.5499], ["O", 0.5295, 0.0635, 0.4535], ["Si", 0.8762, 0.214, 0.7188], ["O", 0.6198, 0.5942, 0.6262], ["O", 0.7738, 0.8994, 0.6261], ["O", 0.9732, 0.0313, 0.9128], ["Si", 0.6327, 0.1178, 0.4802], ["O", 0.2407, 0.3273, 0.6546], ["O", 0.585, 0.2625, 0.8793], ["Ta", 0.1708, 0.5807, 0.7453], ["O", 0.6287, 0.9368, 0.8491], ["O", 0.4494, 0.427, 0.8219], ["O", 0.2472, 0.5427, 0.9569], ["O", 0.6904, 0.6544, 0.4594], ["O", 0.8929, 0.9009, 0.5255], ["O", 0.5922, 0.4716, 0.9157], ["O", 0.0974, 0.2811, 0.5965], ["O", 0.8425, 0.4139, 0.9835], ["O", 0.3498, 0.3578, 0.4403], ["O", 0.1553, 0.0599, 0.6609], ["Ta", 0.08, 0.1599, 0.9261], ["Si", 0.8507, 0.9552, 0.4837], ["O", 0.9452, 0.0528, 0.469], ["O", 0.0318, 0.7176, 0.9472], ["Ta", 0.0001, 0.6559, 0.8944], ["Si", 0.1941, 0.0217, 0.5169], ["Ta", 0.8936, 0.724, 0.7897], ["O", 0.5514, 0.7103, 0.5217], ["O", 0.9007, 0.7712, 0.7321], ["Si", 0.3135, 0.467, 0.8289], ["O", 0.508, 0.6287, 0.7882], ["O", 0.3761, 0.381, 0.9935], ["Si", 0.426, 0.8251, 0.6859], ["Si", 0.4817, 0.5913, 0.6377], ["O", 0.5379, 0.0486, 0.9055], ["O", 0.4752, 0.2079, 0.7512], ["O", 0.1482, 0.0977, 0.9726], ["O", 0.2696, 0.5294, 0.7894], ["Ta", 0.4132, 0.0919, 0.7891], ["O", 0.8448, 0.6027, 0.9138], ["O", 0.5487, 0.0653, 0.596], ["O", 0.7305, 0.2422, 0.8149], ["O", 0.5651, 0.8154, 0.5886], ["O", 0.2995, 0.8884, 0.6823], ["Ta", 0.1127, 0.2207, 0.6693], ["O", 0.257, 0.1512, 0.7946], ["O", 0.1764, 0.9818, 0.4712], ["O", 0.9213, 0.3841, 0.8163], ["O", 0.6669, 0.5375, 0.5316], ["O", 0.132, 0.1917, 0.4382], ["O", 0.0371, 0.552, 0.4605], ["O", 0.5341, 0.7963, 0.9542], ["O", 0.4387, 0.5999, 0.5897], ["Ta", 0.6055, 0.1071, 0.8562], ["Si", 0.9779, 0.7451, 0.6932], ["O", 0.0646, 0.6385, 0.7054], ["Ta", 0.6275, 0.652, 0.5711], ["O", 0.5533, 0.031, 0.9929], ["Si", 0.6011, 0.6051, 0.4928], ["Ta", 0.4442, 0.1033, 0.5531], ["Si", 0.7135, 0.8245, 0.8545], ["O", 0.0252, 0.1464, 0.8083], ["O", 0.0118, 0.2444, 0.8738], ["Ta", 0.2392, 0.4491, 0.9113], ["O", 0.7451, 0.7739, 0.8102], ["Si", 0.5269, 0.3405, 0.9147], ["O", 0.6577, 0.6072, 0.9828], ["O", 0.2544, 0.4994, 0.7059], ["O", 0.9395, 0.2289, 0.6754], ["O", 0.3009, 0.5461, 0.8684], ["O", 0.864, 0.5655, 0.7699], ["O", 0.0833, 0.7125, 0.7894], ["Si", 0.3011, 0.551, 0.5822], ["O", 0.7236, 0.0151, 0.4932], ["Ta", 0.0312, 0.0084, 0.7756]]}, "structure_after_r2scan": {"lattice_angstrom": [[11.361, 0.0, 0.0], [0.0, 11.361, 0.0], [0.0, 0.0, 33.62]], "sites_fractional": [["Ge", 0.0752, 0.0326, 0.4362], ["Ge", 0.2508, 0.253, 0.4119], ["Ge", 0.9756, 0.4703, 0.418], ["Ge", 0.2756, 0.7525, 0.4237], ["Ge", 0.4753, 0.9627, 0.4165], ["Ge", 0.7782, 0.2603, 0.4148], ["Ge", 0.4617, 0.4523, 0.4241], ["Ge", 0.7514, 0.7442, 0.4228], ["Ge", 0.1201, 0.375, 0.3746], ["Ge", 0.3745, 0.114, 0.3773], ["Ge", 0.1293, 0.8756, 0.3862], ["Ge", 0.3756, 0.6107, 0.3813], ["Ge", 0.6221, 0.3687, 0.3812], ["Ge", 0.8979, 0.1076, 0.3824], ["Ge", 0.6272, 0.8657, 0.3786], ["Ge", 0.8749, 0.6227, 0.3801], ["Ge", 0.9939, 0.244, 0.3361], ["Ge", 0.2445, 0.9939, 0.3373], ["Ge", 0.0013, 0.753, 0.34], ["Ge", 0.2481, 0.5016, 0.3363], ["Ge", 0.5001, 0.2465, 0.3375], ["Ge", 0.7539, 0.0026, 0.3389], ["Ge", 0.4981, 0.742, 0.338], ["Ge", 0.7441, 0.5002, 0.3383], ["Ge", 0.125, 0.125, 0.2957], ["Ge", 0.375, 0.375, 0.2957], ["Ge", 0.125, 0.625, 0.2957], ["Ge", 0.375, 0.875, 0.2957], ["Ge", 0.625, 0.125, 0.2957], ["Ge", 0.875, 0.375, 0.2957], ["Ge", 0.625, 0.625, 0.2957], ["Ge", 0.875, 0.875, 0.2957], ["Ge", 0.0, 0.0, 0.2534], ["Ge", 0.25, 0.25, 0.2534], ["Ge", 0.0, 0.5, 0.2534], ["Ge", 0.25, 0.75, 0.2534], ["Ge", 0.5, 0.0, 0.2534], ["Ge", 0.75, 0.25, 0.2534], ["Ge", 0.5, 0.5, 0.2534], ["Ge", 0.75, 0.75, 0.2534], ["Ge", 0.125, 0.375, 0.2112], ["Ge", 0.375, 0.125, 0.2112], ["Ge", 0.125, 0.875, 0.2112], ["Ge", 0.375, 0.625, 0.2112], ["Ge", 0.625, 0.375, 0.2112], ["Ge", 0.875, 0.125, 0.2112], ["Ge", 0.625, 0.875, 0.2112], ["Ge", 0.875, 0.625, 0.2112], ["Ge", 0.0, 0.25, 0.169], ["Ge", 0.25, 0.0, 0.169], ["Ge", 0.0, 0.75, 0.169], ["Ge", 0.25, 0.5, 0.169], ["Ge", 0.5, 0.25, 0.169], ["Ge", 0.75, 0.0, 0.169], ["Ge", 0.5, 0.75, 0.169], ["Ge", 0.75, 0.5, 0.169], ["Ge", 0.125, 0.125, 0.1267], ["Ge", 0.375, 0.375, 0.1267], ["Ge", 0.125, 0.625, 0.1267], ["Ge", 0.375, 0.875, 0.1267], ["Ge", 0.625, 0.125, 0.1267], ["Ge", 0.875, 0.375, 0.1267], ["Ge", 0.625, 0.625, 0.1267], ["Ge", 0.875, 0.875, 0.1267], ["Ge", 0.9983, 0.0015, 0.0824], ["Ge", 0.2466, 0.2489, 0.0823], ["Ge", 0.0037, 0.5001, 0.0849], ["Ge", 0.2526, 0.751, 0.0836], ["Ge", 0.5043, 0.9958, 0.0829], ["Ge", 0.7501, 0.2448, 0.0859], ["Ge", 0.4971, 0.5026, 0.0872], ["Ge", 0.7544, 0.752, 0.0855], ["Ge", 0.1149, 0.376, 0.039], ["Ge", 0.3789, 0.123, 0.0406], ["Ge", 0.1228, 0.8687, 0.0407], ["Ge", 0.3871, 0.6312, 0.0422], ["Ge", 0.6228, 0.3746, 0.0491], ["Ge", 0.8692, 0.1296, 0.039], ["Ge", 0.6388, 0.8735, 0.0399], ["Ge", 0.8846, 0.632, 0.0449], ["Ge", 0.9413, 0.2986, 0.9995], ["Ge", 0.2363, 0.0074, 0.0019], ["Ge", 0.9881, 0.7591, 0.9957], ["Ge", 0.2733, 0.4867, 0.0066], ["Ge", 0.4877, 0.2762, 0.0047], ["Ge", 0.7803, 0.9765, 0.9945], ["Ge", 0.5539, 0.7091, 0.0013], ["Ge", 0.7476, 0.5051, 0.013], ["Ta", 0.8626, 0.2654, 0.8468], ["O", 0.7787, 0.1062, 0.8719], ["O", 0.8933, 0.8755, 0.9837], ["O", 0.1712, 0.1448, 0.5245], ["O", 0.8932, 0.699, 0.6534], ["Ta", 0.1346, 0.5869, 0.5027], ["O", 0.4826, 0.7892, 0.7251], ["O", 0.2298, 0.3437, 0.8418], ["Si", 0.1658, 0.929, 0.6865], ["O", 0.6653, 0.6999, 0.8773], ["Si", 0.2953, 0.4428, 0.6596], ["O", 0.4228, 0.0977, 0.8441], ["Ta", 0.463, 0.9293, 0.9488], ["O", 0.2976, 0.7544, 0.8188], ["O", 0.2485, 0.535, 0.625], ["O", 0.1697, 0.304, 0.9279], ["O", 0.5906, 0.1068, 0.8009], ["O", 0.1942, 0.1069, 0.8823], ["O", 0.8696, 0.3705, 0.4367], ["O", 0.5014, 0.5103, 0.4718], ["Si", 0.0138, 0.8312, 0.5453], ["O", 0.5574, 0.1668, 0.5173], ["Si", 0.9365, 0.4277, 0.7691], ["Ta", 0.7154, 0.5382, 0.8837], ["O", 0.4142, 0.9248, 0.7802], ["O", 0.5202, 0.904, 0.6622], ["O", 0.394, 0.3633, 0.9099], ["O", 0.3915, 0.8483, 0.4391], ["O", 0.2797, 0.7112, 0.7423], ["O", 0.9824, 0.8069, 0.5915], ["O", 0.086, 0.5121, 0.8952], ["O", 0.929, 0.8899, 0.7886], ["O", 0.7985, 0.3793, 0.8768], ["O", 0.316, 0.4012, 0.5668], ["O", 0.4396, 0.4547, 0.6555], ["Ta", 0.1899, 0.2912, 0.5541], ["O", 0.1108, 0.7522, 0.8671], ["O", 0.6025, 0.3984, 0.7642], ["Ta", 0.6373, 0.2347, 0.7624], ["O", 0.3429, 0.9891, 0.5279], ["O", 0.1485, 0.9628, 0.7328], ["O", 0.1265, 0.9178, 0.5448], ["O", 0.8231, 0.874, 0.8806], ["O", 0.1432, 0.923, 0.812], ["O", 0.6626, 0.5073, 0.83], ["O", 0.0558, 0.8442, 0.6757], ["Si", 0.8339, 0.0025, 0.9028], ["O", 0.9159, 0.6527, 0.8434], ["O", 0.436, 0.6896, 0.6575], ["O", 0.3468, 0.1947, 0.5714], ["O", 0.6932, 0.2161, 0.457], ["Ta", 0.4042, 0.75, 0.7748], ["O", 0.7303, 0.1888, 0.7184], ["O", 0.9301, 0.0919, 0.7387], ["O", 0.7855, 0.6901, 0.5807], ["O", 0.7513, 0.009, 0.9429], ["O", 0.3021, 0.9334, 0.96], ["Ta", 0.1572, 0.191, 0.8382], ["O", 0.235, 0.6687, 0.4677], ["O", 0.1284, 0.4197, 0.5232], ["O", 0.8314, 0.846, 0.4524], ["O", 0.1357, 0.2188, 0.7164], ["Si", 0.157, 0.7845, 0.8227], ["O", 0.5542, 0.2636, 0.9572], ["O", 0.0696, 0.4532, 0.7562], ["O", 0.9518, 0.2371, 0.9517], ["O", 0.8838, 0.3335, 0.738], ["O", 0.0356, 0.7063, 0.5226], ["Ta", 0.6162, 0.9137, 0.6183], ["Si", 0.8628, 0.767, 0.6128], ["Si", 0.5559, 0.4891, 0.7993], ["O", 0.2412, 0.6152, 0.5481], ["O", 0.5339, 0.0344, 0.4585], ["Si", 0.8779, 0.2059, 0.716], ["O", 0.6252, 0.5761, 0.6247], ["O", 0.7782, 0.8824, 0.6238], ["O", 0.9702, 0.0305, 0.9113], ["Si", 0.6347, 0.1096, 0.4803], ["O", 0.245, 0.3136, 0.6539], ["O", 0.583, 0.2465, 0.8809], ["Ta", 0.1772, 0.5704, 0.7417], ["O", 0.6218, 0.9222, 0.8506], ["O", 0.4474, 0.4157, 0.8197], ["O", 0.2497, 0.537, 0.9565], ["O", 0.6891, 0.6388, 0.4562], ["O", 0.8978, 0.8904, 0.5262], ["O", 0.6023, 0.4596, 0.914], ["O", 0.1005, 0.268, 0.597], ["O", 0.8383, 0.4082, 0.9847], ["O", 0.3491, 0.3498, 0.4399], ["O", 0.1566, 0.0467, 0.6585], ["Ta", 0.0763, 0.158, 0.9264], ["Si", 0.853, 0.9485, 0.485], ["O", 0.9519, 0.0392, 0.4694], ["O", 0.0268, 0.7105, 0.9475], ["Ta", 0.0014, 0.6485, 0.8945], ["Si", 0.2006, 0.0066, 0.5164], ["Ta", 0.8961, 0.7126, 0.7885], ["O", 0.5602, 0.6978, 0.5206], ["O", 0.8984, 0.7512, 0.7303], ["Si", 0.3122, 0.4576, 0.8276], ["O", 0.5054, 0.6178, 0.7853], ["O", 0.3717, 0.3736, 0.994], ["Si", 0.4252, 0.8109, 0.6825], ["Si", 0.4873, 0.5746, 0.6357], ["O", 0.5148, 0.0288, 0.9081], ["O", 0.4778, 0.1861, 0.7477], ["O", 0.1392, 0.0975, 0.9739], ["O", 0.2673, 0.52, 0.7881], ["Ta", 0.4113, 0.0844, 0.7884], ["O", 0.848, 0.585, 0.9128], ["O", 0.5555, 0.0439, 0.5912], ["O", 0.7531, 0.2432, 0.8039], ["O", 0.5706, 0.7933, 0.5885], ["O", 0.2959, 0.8697, 0.6788], ["Ta", 0.1129, 0.2077, 0.6658], ["O", 0.2536, 0.1411, 0.7937], ["O", 0.1808, 0.9673, 0.4711], ["O", 0.9455, 0.3688, 0.8129], ["O", 0.669, 0.5203, 0.529], ["O", 0.136, 0.1781, 0.4385], ["O", 0.0342, 0.5351, 0.4614], ["O", 0.5125, 0.7718, 0.9543], ["O", 0.4438, 0.5833, 0.5879], ["Ta", 0.5853, 0.0874, 0.8613], ["Si", 0.9775, 0.7327, 0.6914], ["O", 0.0723, 0.6322, 0.7025], ["Ta", 0.6332, 0.6326, 0.5692], ["O", 0.5215, 0.9992, 0.991], ["Si", 0.6032, 0.5917, 0.4907], ["Ta", 0.4487, 0.0945, 0.5509], ["Si", 0.7154, 0.8152, 0.854], ["O", 0.0211, 0.1321, 0.8098], ["O", 0.0143, 0.2382, 0.8733], ["Ta", 0.243, 0.4433, 0.9111], ["O", 0.7492, 0.7704, 0.8091], ["Si", 0.5308, 0.3326, 0.9156], ["O", 0.6519, 0.5982, 0.984], ["O", 0.2649, 0.4898, 0.7037], ["O", 0.9396, 0.2161, 0.6721], ["O", 0.303, 0.5376, 0.8669], ["O", 0.8673, 0.5521, 0.7708], ["O", 0.0803, 0.7036, 0.7893], ["Si", 0.3059, 0.5356, 0.5801], ["O", 0.7333, 0.0187, 0.4969], ["Ta", 0.0346, 0.0007, 0.7736]]}, "definitions": "The barrier for holes is the channel's valence edge less the insulator's, and that for electrons is the insulator's conduction edge less the channel's. By our own rule, the glass's valence edge passes over one filled level for every 20 anions, which in oxides usually puts it 0.2 to 0.7 eV under the highest, and with nitrogen can put it further. Its conduction edge passes over up to as many empty levels that are spread over fewer than ten atoms.", "run_times": ["r²SCAN and HSE06 on the channel's crystal in our DFT code (8 atoms): 44 s on 16 vCPUs (Intel Xeon).", "melt, quench and vibrations of the glass with PET-MAD, 6 runs (104 atoms): 1,718 to 2,191 s each on 4 vCPUs (AMD EPYC).", "r²SCAN relaxation of the glass in our DFT code, 6 runs (104 atoms): 182 to 539 s each on 16 vCPUs (AMD EPYC, Intel Xeon).", "levels of the glass in our DFT code, once with HSE06 and twice with dielectric-dependent PBE0, 6 runs (104 atoms): 229 to 577 s each on 16 vCPUs (AMD EPYC, Intel Xeon).", "melt and quench of the insulator on the channel with PET-MAD, 10 runs (234 atoms): 741 to 1,506 s each on 16 vCPUs (AMD EPYC, Intel Xeon).", "r²SCAN relaxation of the stack in our DFT code, 10 runs (234 atoms): 200 to 891 s each on 16 vCPUs (AMD EPYC, Intel Xeon)."]}